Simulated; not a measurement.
{"formula": "BaScAu", "space_group": "P4/nmm", "property": "relaxed structure and formation energy", "method": {"name": "r²SCAN", "program": "our DFT code", "known_error": "On alloys and other crystals with few anions or none in our tests, it missed measured formation enthalpies by 0.05 eV per atom and volumes by 1.5% on average. Its competing phases and elements may have used any of our builds. Put on one zero, their energies agreed within 0.13 meV per atom in nine of ten, but about one magnetic run in fifty ended in another state."}, "notes": ["A learned potential took the relaxation's first steps, and DFT finished it. No distortion of lower symmetry was looked for, except any that an order of spins or orbitals brings, so the crystal may be unstable against one.", "The values with spin–orbit coupling rest on a further run, with no atom moved and the spins started along c. All the others leave it out. In our tests on six compounds, our DFT code and VASP differed by 0.01 eV per atom on average in the coupling's effect on the formation energy.", "The hull is built from a list of measured and predicted phases of these elements, in the same method. Most of those were relaxed by a learned potential and then loosely by DFT, which in a few left the potential's cell as it was.", "In our tests the cohesive energies of 22 transition metals missed by 0.4 eV per atom on average, and a compound carries its elements' errors in proportion.", "The states at the Fermi level are averaged over about 0.1 eV.", "The formation energy is relative to bcc Ba, hcp Sc (ferromagnetic in r²SCAN, unlike the real metal; the moments lower that metal by about 40 meV per Sc atom) and fcc Au.", "Our list of phases has no other structure of this formula, so none was compared."], "caution": "Some of these results are doubtful; see the notes after them.", "values": {"formation_energy_eV_per_atom": -0.553, "energy_above_hull_meV_per_atom": 85, "cohesive_energy_eV_per_atom": 3.72, "band_gap_eV": 0.0, "states_at_fermi_level_per_eV_per_atom": 1.2, "unenhanced_sommerfeld_coefficient_mJ_per_K2_per_mol_of_atoms": 2.84, "density_g_per_cm3": 6.95, "volume_Å3_per_atom": 30.22, "magnetic_order": "antiferromagnetic", "kind_of_order_is_decided_in_this_method": true, "net_moment_μB_per_formula_unit": 0.0, "formation_energy_with_spin_orbit_eV_per_atom": -0.594, "band_gap_with_spin_orbit_eV": 0.0, "states_at_fermi_level_with_spin_orbit_per_eV_per_atom": 1.16, "dimensions_of_bonding": 3, "is_polar": false, "nearest_neighbours_Å": {"Sc–Au": 2.8, "Ba–Au": 3.4}, "neighbours": {"Ba": "5 Au (1 at 3.40 and 4 at 3.75 Å), 4 Sc at 3.74 Å and 4 Ba at 3.96 Å", "Sc": "4 Au at 2.80 Å, 4 Sc at 3.46 Å and 4 Ba at 3.74 Å [distorted cuboctahedron]", "Au": "4 Sc at 2.80 Å and 5 Ba (1 at 3.40 and 4 at 3.75 Å)"}, "lowest_mixture_of_other_formulas": [{"formula": "Ba2Au", "space_group": "Fd-3m", "share_of_atoms": 0.5, "formation_energy_eV_per_atom": -0.562, "structure_is_from": "Alexandria"}, {"formula": "Sc2Au", "space_group": "Pnma", "share_of_atoms": 0.5, "formation_energy_eV_per_atom": -0.715, "structure_is_from": "the Materials Project"}], "energy_above_that_mixture_meV_per_atom": 85}, "structure": {"origin_choice": 2, "cell": {"a": 4.889, "c": 7.585}, "sites": [["Ba", "2c", 0.25, 0.25, 0.3723], ["Sc", "2a", 0.75, 0.25, 0], ["Au", "2c", 0.25, 0.25, 0.8204]], "relaxed_in": "r²SCAN", "before_relaxation": {"source": "a calculated one from the Alexandria database", "space_group": "P4/nmm", "origin_choice": 2, "cell": {"a": 4.903, "c": 7.678}, "sites": [["Ba", "2c", 0.25, 0.25, 0.37], ["Sc", "2a", 0.75, 0.25, 0], ["Au", "2c", 0.25, 0.25, 0.82]]}}, "notes_on_the_results": {"notes": ["DFT often gives a metal weak moments that the real one lacks, so this one's may not be real."]}, "run_times": {"relaxation_and_ground_state": ["The learned potential PET-MAD, first guess at the structure, which DFT may not use (6 atoms): 13 s on 4 vCPUs (Intel Xeon).", "Our DFT code, r²SCAN single point, 13 runs: from 9 s (6 atoms, 200 k-points, light settings) to 37 s (12 atoms, 100 k-points, spin-polarised, light settings) on 4 vCPUs, summing to 4.0 min.", "Our DFT code, r²SCAN single point, 4 runs (12 atoms, spin-polarised): from 13 s (96 k-points, light settings) to 30 s (128 k-points, light settings) on 16 vCPUs, summing to 77 s.", "Our DFT code, r²SCAN relaxation (6 atoms, 216 k-points, 5 steps): 12 s on 4 vCPUs (AMD EPYC).", "Our DFT code, r²SCAN relaxation (12 atoms, 256 k-points, spin-polarised, 4 steps): 21 s on 16 vCPUs (AMD EPYC).", "Our DFT code, r²SCAN single point with band energies (12 atoms, 256 k-points, bands at 85 k-points, spin-polarised): 50 s on 16 vCPUs (Intel Xeon).", "Our DFT code, r²SCAN single point with density of states (12 atoms, 50 k-points, 400-point k-mesh for the density of states, spin-polarised): 12 s on 16 vCPUs (AMD EPYC).", "Our DFT code, r²SCAN+SOC single point with density of states (12 atoms, 50 k-points, 400-point k-mesh for the density of states): 89 s on 16 vCPUs (Intel Xeon).", "Together these used 84 vCPU-minutes."]}}